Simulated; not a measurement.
{"formula": "Y3Si3O10F", "space_group": "P2_1/c", "property": "electronic permittivity and Born charges", "method": {"name": "HSE06 perturbation theory, with the ions held, on the structure from r²SCAN", "program": "dft", "known_error": "In our tests of HSE06 on 19 crystals without moments, the electronic permittivity was typically 2% from the measured one, and at worst 35% too low."}, "notes": ["The indices and the reflectance, at normal incidence, hold well below the gap and above the vibrations, and the polarisability is by Clausius and Mossotti's relation. A single permittivity is a mean over directions, and the single index and the reflectance follow from the mean electronic permittivity. The principal indices are listed lowest first, and the birefringence is their spread.", "Tensors have x along a and y in the plane of a and b, and a Born tensor is that of the atom at its site's listed position, with a row for each direction of the field. An element's sites are numbered in the structure's order.", "The structure's stability wasn't tested in HSE06.", "The remaining notes are on the crystal's structure and ground state.", "The gap in r²SCAN is typically 20 to 30% too narrow, by our tests."], "values": {"electronic_permittivity": 2.97, "refractive_index": 1.72, "principal_refractive_indices": [1.705, 1.726, 1.738], "birefringence": 0.032, "reflectance_below_the_gap": 0.071, "electronic_polarisability_Å3_per_formula_unit": 19.9, "electronic_permittivity_tensor": [[2.98, 0, 0], [0, 2.91, 0], [0, 0, 3.02]], "born_charges_e": [{"site": "Y1", "mean": 3.78, "tensor": [[3.49, 0.18, -0.03], [0.11, 4.01, 0.14], [-0.01, 0.22, 3.85]]}, {"site": "Y2", "mean": 3.75, "tensor": [[3.8, -0.13, -0.01], [-0.17, 3.55, -0.03], [-0.04, -0.07, 3.89]]}, {"site": "Y3", "mean": 3.79, "tensor": [[3.91, -0.17, -0.13], [-0.18, 3.46, -0.01], [-0.14, 0, 3.99]]}, {"site": "Si1", "mean": 3.28, "tensor": [[3.31, -0.25, -0.19], [0.04, 3.16, -0.15], [0, -0.09, 3.38]]}, {"site": "Si2", "mean": 3.18, "tensor": [[3.25, 0.07, 0.25], [0.25, 2.92, -0.02], [-0.07, -0.05, 3.37]]}, {"site": "Si3", "mean": 3.36, "tensor": [[3.51, -0.17, -0.07], [-0.28, 3.55, -0.04], [0.07, -0.32, 3.03]]}, {"site": "O1", "mean": -2.02, "tensor": [[-2.39, 0.56, -0.2], [0.54, -1.7, -0.12], [-0.21, -0.04, -1.99]]}, {"site": "O2", "mean": -1.96, "tensor": [[-2.17, -0.41, -0.12], [-0.43, -1.87, 0.42], [-0.06, 0.42, -1.84]]}, {"site": "O3", "mean": -2.01, "tensor": [[-1.9, -0.04, 0.27], [0.05, -2.06, 0.25], [0.32, 0.26, -2.07]]}, {"site": "O4", "mean": -2.01, "tensor": [[-1.84, 0.1, 0.49], [0.14, -2.41, 0.17], [0.45, 0.19, -1.78]]}, {"site": "O5", "mean": -2.0, "tensor": [[-1.52, -0.02, -0.51], [-0.04, -2.1, -0.17], [-0.57, -0.26, -2.39]]}, {"site": "O6", "mean": -1.9, "tensor": [[-1.84, -0.54, 0.45], [-0.63, -2.44, 0.26], [0.39, 0.23, -1.42]]}, {"site": "O7", "mean": -1.99, "tensor": [[-1.88, -0.34, -0.26], [-0.34, -1.6, 0.37], [-0.24, 0.38, -2.51]]}, {"site": "O8", "mean": -1.86, "tensor": [[-1.91, -0.61, 0.25], [-0.74, -1.86, 0.49], [0.35, 0.45, -1.8]]}, {"site": "O9", "mean": -2.03, "tensor": [[-2.15, -0.07, -0.28], [-0.07, -1.24, 0.17], [-0.33, 0.21, -2.69]]}, {"site": "O10", "mean": -2.0, "tensor": [[-2.53, -0.34, -0.24], [-0.33, -1.54, 0.16], [-0.25, 0.14, -1.91]]}, {"site": "F", "mean": -1.36, "tensor": [[-1.15, -0.11, 0.31], [-0.03, -1.83, -0.12], [0.33, -0.11, -1.09]]}]}, "structure": {"cell": {"a": 7.331, "b": 11.161, "c": 11.934, "beta": 120.31}, "sites": [["Y", "4e", 0.0942, 0.2293, 0.1887], ["Y", "4e", 0.2444, 0.0318, 0.9817], ["Y", "4e", 0.3051, 0.098, 0.5039], ["Si", "4e", 0.2143, 0.5378, 0.2083], ["Si", "4e", 0.2165, 0.5862, 0.7407], ["Si", "4e", 0.3781, 0.7452, 0.1112], ["O", "4e", 0.0064, 0.6045, 0.1924], ["O", "4e", 0.011, 0.144, 0.8032], ["O", "4e", 0.1513, 0.0246, 0.1379], ["O", "4e", 0.1546, 0.0885, 0.6295], ["O", "4e", 0.2139, 0.6807, 0.4835], ["O", "4e", 0.3035, 0.6093, 0.1234], ["O", "4e", 0.3501, 0.55, 0.8918], ["O", "4e", 0.3875, 0.6772, 0.7317], ["O", "4e", 0.3957, 0.5218, 0.361], ["O", "4e", 0.3965, 0.2274, 0.3798], ["F", "4e", 0.2554, 0.2153, 0.0602]], "relaxed_in": "r²SCAN", "starting_structure": "a measured one from the Crystallography Open Database"}, "ground_state": {"method": "r²SCAN", "program": "dft", "energy_above_hull_meV_per_atom": 0, "magnetic_order": "none"}, "run_times": {"this_property": ["HSE06 single point (68 atoms, 4 k-points): 83 s on 16 vCPUs (Intel Xeon).", "HSE06 DFPT permittivity and Born charges with their ground state (68 atoms, 4 k-points, further k-points of its own for the field's response): 4.0 min on 32 vCPUs (Intel Xeon).", "Together these used 2.5 vCPU-hours."]}}